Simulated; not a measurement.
{"formula": "ScAu2Al", "space_group": "P6_3/mmc", "property": "Bader charges", "method": {"name": "r²SCAN, with Bader's analysis of the density", "program": "our DFT code", "known_error": "In our tests on over 100 crystals, our DFT code's and VASP's mean charges of an element differed by 0.01 e in the median, and by about 0.3 e at most, in perchlorates, where our DFT code's match a calculation with all the electrons."}, "notes": ["A Bader charge is not an oxidation state: in a salt it's usually smaller, and in an alloy it also counts how the atoms share the space.", "Our own script averages the atoms' charges, and gives any maximum of the density on a bond between two like atoms of a non-metal or metalloid to those atoms.", "Electrons between the atoms, as in an electride, count as an atom's unless the density has a maximum there.", "The values leave out spin–orbit coupling."], "values": {"mean_charges_e": {"Sc": 1.69, "Au": -1.7, "Al": 1.7}, "mean_basin_volumes_Å3": {"Sc": 11.1, "Au": 26.5, "Al": 9.0}}, "structure": {"cell": {"a": 4.421, "c": 8.645}, "sites": [["Sc", "2c", "1/3", "2/3", 0.25], ["Au", "4f", "1/3", "2/3", 0.5862], ["Al", "2a", 0, 0, 0]], "relaxed_in": "r²SCAN", "starting_structure": "a calculated one from the Open Quantum Materials Database"}, "ground_state": {"method": "r²SCAN", "program": "our DFT code", "energy_above_hull_meV_per_atom": 9, "magnetic_order": "none"}, "run_times": {"this_property": ["Our DFT code, r²SCAN single point with Bader charges (8 atoms, 726 k-points): 18 s on 4 vCPUs (AMD EPYC)."]}}